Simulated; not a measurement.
{"formula": "La2MgHfO6", "space_group": "P2_1/c", "property": "lattice thermal conductivity", "of": {"temperature_K": 300}, "method": {"name": "the phonons' Boltzmann equation with three-phonon, four-phonon and isotope scattering, and wave-like tunnelling between branches, on forces from r²SCAN", "program": "The DFT code, phono3py 4.13 and FourPhonon 1.3, with our own scripts for the force constants", "known_error": "In our test of r²SCAN near 300 K on 44 crystals that are bonded in three dimensions, it lay typically 13% above single crystals' measured values and 50% above polycrystals', and one in ten was off by a factor of 2."}, "notes": ["The crystal is taken as perfectly ordered, and any mixing of its elements on one kind of site, as in a solid solution, would usually lower the conductivity, and greatly if their masses differ widely.", "The conductivity is a mean over directions, for the perfect lattice as it is at 0 K, whether or not that survives to this temperature.", "The force constants were fitted to the forces in 70 randomly displaced supercells, with Born charges found by perturbation theory with r²SCAN.", "The strongest bonds set the cubic forces' share, which says little of a loosely held atom.", "The carriers' medians are weighted by the heat that each mode carries, and that of the free path needn't be the product of the other two. These medians follow whichever modes still carry the heat, so more scattering can raise them.", "Branches are counted from the lowest at each wavevector.", "The phonons' mesh has 315 wavevectors, and a listed mode's share of the heat is that of all its equivalent wavevectors together. The modes nearest Γ also stand for the longer waves that the mesh misses, so their shares, and those of the lowest frequencies, depend on the mesh.", "Tunnelling between branches is in the conductivity, and is left out of the shares of the heat and of the medians.", "Wavevectors q are in the reciprocal axes of the conventional cell.", "The values leave out spin–orbit coupling.", "The remaining notes are on the crystal's structure and ground state.", "The gap in r²SCAN is typically 20 to 30% too narrow, by our tests."], "structure": {"cell": {"a": 5.66, "b": 5.761, "c": 9.833, "beta": 124.92}, "sites": [["La", "4e", 0.2384, 0.0419, 0.7489], ["Mg", "2a", 0, 0, 0], ["Hf", "2d", 0.5, 0, 0.5], ["O", "4e", 0.1581, 0.2042, 0.451], ["O", "4e", 0.2443, 0.7079, 0.4484], ["O", "4e", 0.3463, 0.0296, 0.2516]], "relaxed_in": "r²SCAN", "starting_structure": "a calculated one from the Alexandria database"}, "values": {"conductivity_W_per_m_K": 4.0, "conductivity_by_axis_W_per_m_K": {"a": 4.1, "b": 3.5, "c": 4.2}, "principal_conductivities_W_per_m_K": [3.5, 4.1, 4.3], "isotopically_pure_conductivity_W_per_m_K": 4.0, "conductivity_in_100_nm_grains_W_per_m_K": 2.6, "conductivity_by_axis_within_one_100_nm_grain_W_per_m_K": {"a": 2.6, "b": 2.4, "c": 2.7}, "frequency_below_which_heat_is_carried_in_100_nm_grains_cm-1": {"50%": 63, "90%": 256}, "percent_of_heat_by_the_lowest_three_branches_in_100_nm_grains": 66, "lattice_thermal_diffusivity_mm2_per_s": 1.6, "isochoric_heat_capacity_MJ_per_m3_K": 2.56, "heat_carriers": {"median_free_path_nm": 59, "median_speed_km_per_s": 3.0, "median_lifetime_ps": 16, "percent_of_heat_capacity_that_carries_half_the_heat": 0.35}, "frequency_below_which_heat_is_carried_cm-1": {"50%": 48, "90%": 151}, "percent_of_heat_by_frequency_cm-1": {"0 to 50": 52, "50 to 100": 31, "100 to 150": 6, "150 to 200": 2, "200 to 250": 1, "250 to 300": 2, "over 300": 5}, "percent_of_heat_by_branch": {"1": 22, "2": 29, "3": 27, "4": 1, "5": 3, "6": 1, "7 to 60": 16}, "modes_that_carry_the_most_heat": [{"branch": 3, "at": "q = (1/9, 0, −1/5)", "equivalent_wavevectors": 2, "frequency_cm-1": 45, "speed_km_per_s": 5.8, "lifetime_ps": 33, "percent_of_heat": 5.2}, {"branch": 3, "at": "q = (1/9, 0, 0)", "equivalent_wavevectors": 2, "frequency_cm-1": 48, "speed_km_per_s": 5.7, "lifetime_ps": 29, "percent_of_heat": 4.6}, {"branch": 2, "at": "q = (0, 1/7, 0)", "equivalent_wavevectors": 2, "frequency_cm-1": 30, "speed_km_per_s": 3.5, "lifetime_ps": 54, "percent_of_heat": 3.8}, {"branch": 1, "at": "q = (0, 0, 1/5)", "equivalent_wavevectors": 2, "frequency_cm-1": 28, "speed_km_per_s": 3.3, "lifetime_ps": 62, "percent_of_heat": 3.3}, {"branch": 3, "at": "q = (0, 1/7, 0)", "equivalent_wavevectors": 2, "frequency_cm-1": 44, "speed_km_per_s": 4.8, "lifetime_ps": 24, "percent_of_heat": 3.2}, {"branch": 2, "at": "q = (0, 0, 1/5)", "equivalent_wavevectors": 2, "frequency_cm-1": 30, "speed_km_per_s": 3.5, "lifetime_ps": 51, "percent_of_heat": 3.0}, {"branch": 2, "at": "q = (1/9, 0, −1/5)", "equivalent_wavevectors": 2, "frequency_cm-1": 24, "speed_km_per_s": 3.2, "lifetime_ps": 60, "percent_of_heat": 2.8}, {"branch": 3, "at": "q = (0, 1/7, 1/5)", "equivalent_wavevectors": 4, "frequency_cm-1": 67, "speed_km_per_s": 5.0, "lifetime_ps": 13, "percent_of_heat": 2.8}], "heat_capacity_weighted_anharmonic_linewidth_percent_of_frequency": 2.7, "cubic_forces_at_classical_thermal_displacements_percent_of_harmonic": 14, "four_phonon_percent_of_heat_carrying_phonons_scattering": 6, "tunnelling_percent_of_conductivity": 11}, "ground_state": {"method": "r²SCAN", "program": "dft", "energy_above_hull_meV_per_atom": 0, "magnetic_order": "none"}, "notes_on_the_results": {"notes": ["The direction of the lowest principal value lies along b.", "The conductivity would be 6% higher without four-phonon scattering, and unchanged in the relaxation-time approximation.", "Our own correction for the longest sound waves, which phono3py's mesh samples poorly, gives 19% of the conductivity.", "The grains' walls are taken to scatter every phonon. The conductivity in grains includes 0.42 W/(m K) of tunnelling, which was calculated again with the walls' scattering added to the modes' widths. The values by axis within one grain include tunnelling.", "Tunnelling isn't calculated again for the mean values without four-phonon scattering and with one isotope of each element, but is held at 0.42 W/(m K).", "By the fitted force constants, the lowest optical mode at Γ is 82 cm⁻¹, with 57% of its kinetic energy on La and 35% on Hf; and the lowest mode of the waves that double the cell, at q = (0, 0, 1/2), is 63 cm⁻¹, moving the atoms mostly along a, with 52% of its kinetic energy on La, 35% on Hf and 12% on O. A mode can be low because its atoms are heavy, so these shares needn't show which atom is held most loosely.", "A separate calculation of its harmonic spectrum, by frozen waves, found no imaginary mode at its own wavevectors."]}, "run_times": {"this_property": ["Drawing of randomly displaced supercells: 2 s on 4 vCPUs (AMD EPYC).", "r²SCAN single point, 74 runs: from 10 s (60 atoms, 6 k-points) to 41 s (100 atoms, 2×2×2 k-mesh) on 16 vCPUs (AMD EPYC), summing to 22 min.", "r²SCAN DFPT permittivity and Born charges with their ground state (20 atoms, 36 k-points, further k-points of its own for the field's response): 21 s on 16 vCPUs (AMD EPYC).", "phono3py and FourPhonon, phonon Boltzmann transport with three-phonon scattering and randomly sampled four-phonon processes, after a fit of force constants to given forces (20 atoms, 315 three-phonon q-points): 5.5 min on 16 vCPUs (AMD EPYC).", "Together these used 7.4 vCPU-hours."]}}